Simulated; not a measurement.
{"formula": "La2NiAu", "space_group": "P2_1/m", "property": "relaxed structure and formation energy", "method": {"name": "r²SCAN", "program": "our DFT code", "known_error": "On alloys and other crystals with few anions or none in our tests, it missed measured formation enthalpies by 0.05 eV per atom and volumes by 1.5% on average. Its competing phases and elements may have used any of our builds. Put on one zero, their energies agreed within 0.13 meV per atom in nine of ten, but about one magnetic run in fifty ended in another state."}, "notes": ["A learned potential took the relaxation's first steps, and DFT finished it. No distortion of lower symmetry was looked for, except any that an order of spins or orbitals brings, so the crystal may be unstable against one.", "The values with spin–orbit coupling rest on a further run, with no atom moved. All the others leave it out. In our tests on six compounds, our DFT code and VASP differed by 0.01 eV per atom on average in the coupling's effect on the formation energy.", "The hull is built from a list of measured and predicted phases of these elements, in the same method. Most of those were relaxed by a learned potential and then loosely by DFT, which in a few left the potential's cell as it was.", "In our tests the cohesive energies of 22 transition metals missed by 0.4 eV per atom on average, and a compound carries its elements' errors in proportion.", "The states at the Fermi level are averaged over about 0.1 eV.", "A label such as La1 counts that element's sites, in the structure's order.", "The formation energy is relative to double hcp La, ferromagnetic fcc Ni and fcc Au."], "values": {"formation_energy_eV_per_atom": -0.554, "energy_above_hull_meV_per_atom": 30, "cohesive_energy_eV_per_atom": 4.54, "band_gap_eV": 0.0, "states_at_fermi_level_per_eV_per_atom": 0.79, "unenhanced_sommerfeld_coefficient_mJ_per_K2_per_mol_of_atoms": 1.86, "density_g_per_cm3": 8.69, "volume_Å3_per_atom": 25.48, "magnetic_order": "none", "formation_energy_with_spin_orbit_eV_per_atom": -0.572, "band_gap_with_spin_orbit_eV": 0.0, "states_at_fermi_level_with_spin_orbit_per_eV_per_atom": 0.78, "dimensions_of_bonding": 3, "is_polar": false, "nearest_neighbours_Å": {"La–Ni": 2.92, "Ni–Au": 2.97}, "neighbours": {"La1": "4 Ni (2 at 2.95, 1 at 3.16 and 1 at 3.42 Å), 3 Au (2 at 3.11 and 1 at 3.15 Å) and 7 La (1 at 3.77, 4 at 3.88 and 2 at 3.95 Å)", "La2": "3 Ni (2 at 2.92 and 1 at 3.38 Å), 4 Au (2 at 3.10, 1 at 3.15 and 1 at 3.32 Å) and 5 La (1 at 3.77, 2 at 3.87 and 2 at 3.95 Å)", "Ni": "7 La at 2.92 to 3.42 Å and 2 Au at 2.97 Å", "Au": "2 Ni at 2.97 Å and 7 La at 3.10 to 3.32 Å"}, "lowest_mixture_of_other_formulas": [{"formula": "LaAu", "space_group": "Cmcm", "share_of_atoms": 0.5, "formation_energy_eV_per_atom": -0.9, "structure_is_from": "the Materials Project"}, {"formula": "LaNi", "space_group": "Cmcm", "share_of_atoms": 0.5, "formation_energy_eV_per_atom": -0.264, "structure_is_from": "the Materials Project"}], "energy_above_that_mixture_meV_per_atom": 28}, "structure": {"cell": {"a": 6.188, "b": 4.379, "c": 7.978, "beta": 109.45}, "sites": [["La", "2e", 0.226, 0.25, 0.4441], ["La", "2e", 0.2276, 0.25, 0.9166], ["Ni", "2e", 0.6842, 0.25, 0.2944], ["Au", "2e", 0.6598, 0.25, 0.7911]], "relaxed_in": "r²SCAN", "before_relaxation": {"source": "a calculated one from the Alexandria database", "space_group": "P2_1/m", "cell": {"a": 6.102, "b": 4.534, "c": 7.958, "beta": 110.67}, "sites": [["La", "2e", 0.2203, 0.25, 0.4403], ["La", "2e", 0.2338, 0.25, 0.9217], ["Ni", "2e", 0.6749, 0.25, 0.2926], ["Au", "2e", 0.6677, 0.25, 0.7898]]}}, "notes_on_the_results": {"notes": ["The crystal lies 30 meV per atom above another structure of this formula, one built by analogy with a form of La₂NiSb, in space group Pnma. That structure has a formation energy of −0.585 eV per atom and 26.2 Å³ per atom, and is listed with 16 atoms in its primitive cell. On its own mesh of k-points, that structure's gap is zero in r²SCAN.", "No lower state came from starting with parallel or opposed spins."]}, "run_times": {"relaxation_and_ground_state": ["The learned potential PET-OMat, first guess at the structure, which DFT may not use (8 atoms): 11 s on 4 vCPUs (Intel Xeon).", "Our DFT code, r²SCAN single point, 9 runs (8 atoms): from 14 s (50 k-points, spin-polarised) to 52 s (168 k-points, spin-polarised, light settings) on 4 vCPUs (Intel Xeon), summing to 5.2 min.", "Our DFT code, r²SCAN single point, 3 runs: from 6 s (8 atoms, 420 k-points) to 32 s (16 atoms, 100 k-points, spin-polarised, light settings) on 16 vCPUs, summing to 49 s.", "Our DFT code, r²SCAN relaxation (8 atoms, 200 k-points, 7 steps): 20 s on 16 vCPUs (Intel Xeon).", "Our DFT code, r²SCAN single point with band energies (8 atoms, 240 k-points, bands at 276 k-points): 27 s on 16 vCPUs (Intel Xeon).", "Our DFT code, r²SCAN single point with density of states (8 atoms, 96 k-points, 768-point k-mesh for the density of states): 6 s on 16 vCPUs (AMD EPYC).", "Our DFT code, r²SCAN+SOC single point with density of states (8 atoms, 96 k-points, 768-point k-mesh for the density of states): 58 s on 16 vCPUs (Intel Xeon).", "Together these used 64 vCPU-minutes."]}}